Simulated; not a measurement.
{"formula": "Ac5TlAl5", "space_group": "P-6m2", "property": "relaxed structure and formation energy", "method": {"name": "r²SCAN", "program": "dft", "known_error": "On alloys and other crystals with few anions or none in our tests, it missed measured formation enthalpies by 0.05 eV per atom and volumes by 1.5% on average."}, "notes": ["A learned potential took the relaxation's first steps, and DFT finished it. No distortion of lower symmetry was looked for, except any that an order of spins or orbitals brings, so the crystal may be unstable against one.", "The values with spin–orbit coupling rest on a further run, with no atom moved. All the others leave it out.", "The hull is built from a list of measured and predicted phases of these elements, in the same method. Most of those were relaxed by a learned potential and then loosely by DFT, which in a few left the potential's cell as it was.", "Without spin–orbit coupling, which lowers free atoms of Tl, Pb, Bi and Po, the cohesive energy is too high.", "The states at the Fermi level are averaged over about 0.1 eV.", "A label such as Ac1 counts that element's sites, in the structure's order.", "The formation energy is relative to fcc Ac, hcp Tl and fcc Al.", "Our list of phases has no other structure of this formula, so none was compared.", "Actinium has no stable isotope, so this crystal is radioactive."], "values": {"formation_energy_eV_per_atom": -0.398, "energy_above_hull_meV_per_atom": 25, "cohesive_energy_eV_per_atom": 3.82, "band_gap_eV": 0.0, "states_at_fermi_level_per_eV_per_atom": 0.66, "unenhanced_sommerfeld_coefficient_mJ_per_K2_per_mol_of_atoms": 1.55, "density_g_per_cm3": 7.56, "volume_Å3_per_atom": 29.42, "magnetic_order": "none", "formation_energy_with_spin_orbit_eV_per_atom": -0.403, "band_gap_with_spin_orbit_eV": 0.0, "states_at_fermi_level_with_spin_orbit_per_eV_per_atom": 0.67, "dimensions_of_bonding": 3, "is_polar": false, "nearest_neighbours_Å": {"Al–Al": 2.78, "Ac–Al": 3.28, "Ac–Tl": 3.39}, "neighbours": {"Ac1": "2 Al at 3.28 Å, 3 Tl at 3.39 Å and 6 Ac at 4.06 Å", "Ac2": "9 Al (3 at 3.40 and 6 at 3.50 Å), 1 Tl at 3.52 Å and 4 Ac (3 at 3.62 and 1 at 3.82 Å)", "Ac3": "6 Al (3 at 3.55 and 3 at 3.58 Å), 7 Ac (3 at 3.62, 3 at 4.06 and 1 at 4.47 Å) and 3 Tl at 4.06 Å", "Tl": "11 Ac (3 at 3.39, 2 at 3.52 and 6 at 4.06 Å)", "Al1": "3 Al at 2.78 Å and 7 Ac (1 at 3.28, 3 at 3.40 and 3 at 3.55 Å)", "Al2": "6 Al (2 at 2.78, 2 at 2.81 and 2 at 3.06 Å) and 6 Ac (4 at 3.50 and 2 at 3.58 Å) [icosahedron]"}, "lowest_mixture_of_other_formulas": [{"formula": "AcAl2", "space_group": "P6/mmm", "share_of_atoms": 0.573, "formation_energy_eV_per_atom": -0.469, "structure_is_by_analogy": true}, {"formula": "Ac5TlAl2", "space_group": "I4/mcm", "share_of_atoms": 0.291, "formation_energy_eV_per_atom": -0.326, "structure_is_from": "Alexandria"}, {"formula": "Ac3Tl2", "space_group": "P4/mbm", "share_of_atoms": 0.136, "formation_energy_eV_per_atom": -0.437, "structure_is_by_analogy": true}], "energy_above_that_mixture_meV_per_atom": 25}, "structure": {"cell": {"a": 5.868, "c": 10.853}, "sites": [["Ac", "1a", 0, 0, 0], ["Ac", "2h", "1/3", "2/3", 0.3242], ["Ac", "2i", "2/3", "1/3", 0.2059], ["Tl", "1c", "1/3", "2/3", 0], ["Al", "2g", 0, 0, 0.3025], ["Al", "3k", 0.826, 0.174, 0.5]], "relaxed_in": "r²SCAN", "before_relaxation": {"source": "a guess, made by putting other elements into another crystal's structure, and relaxing or resizing it with learned potentials", "space_group": "P-6m2", "cell": {"a": 5.892, "c": 10.815}, "sites": [["Ac", "1a", 0, 0, 0], ["Ac", "2h", "1/3", "2/3", 0.3258], ["Ac", "2i", "2/3", "1/3", 0.201], ["Tl", "1c", "1/3", "2/3", 0], ["Al", "2g", 0, 0, 0.3039], ["Al", "3k", 0.827, 0.173, 0.5]]}}, "notes_on_the_results": {"notes": ["The relaxed crystal is itself among the listed phases, one built by analogy with a form of Sr₅TlAl₅.", "No lower state came from starting with parallel or opposed spins."]}, "run_times": {"relaxation_and_ground_state": ["The learned potential PET-MAD, first guess at the structure, which DFT may not use (11 atoms): 8 s on 4 vCPUs (Intel Xeon).", "r²SCAN single point, 7 runs (11 atoms): from 16 s (144 k-points, light settings) to 3.5 min (144 k-points, spin-polarised, light settings) on 4 vCPUs (Intel Xeon), summing to 11 min.", "r²SCAN single point, 4 runs (22 atoms, 72 k-points, spin-polarised, light settings): 67 s to 4.1 min each on 16 vCPUs (Intel Xeon), summing to 12 min.", "r²SCAN relaxation (11 atoms, 196 k-points, 5 steps): 52 s on 16 vCPUs (Intel Xeon).", "r²SCAN single point with band energies (11 atoms, 196 k-points, bands at 84 k-points): 31 s on 16 vCPUs (Intel Xeon).", "r²SCAN single point with density of states (11 atoms, 75 k-points, 600-point k-mesh for the density of states): 59 s on 4 vCPUs (Intel Xeon).", "r²SCAN+SOC single point with density of states (11 atoms, 75 k-points, 600-point k-mesh for the density of states): 2.5 min on 16 vCPUs (Intel Xeon).", "Together these used 5.1 vCPU-hours."]}}